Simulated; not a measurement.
{"defect": "a vacancy of O", "place": "2.8 Å into the amorphous HfO₂ from interface 3, the second interface of SiO₂ with HfO₂", "stack": "HfO₂/SiO₂ on Si(001)", "series": ["the O vacancy in a stack of HfO₂/SiO₂ on Si(001), by its depth at interface 3, the second interface of SiO₂ with HfO₂"], "model": "The clean cell has 289 atoms and is 10.9 × 10.9 Å in the plane. It repeats 16 Å of Si, 6 Å of amorphous SiO₂, 10 Å of amorphous HfO₂ and 6 Å of amorphous SiO₂, with no vacuum. The cell is a periodic stack of 16 Å of Si(001), at its own r²SCAN lattice in the plane, and 10 Å of amorphous HfO₂, of about 9.5 g/cm³, with 6 Å of amorphous SiO₂ between them on each side. The channel's two faces have 24 Si–O and 4 Si–H bonds, and 2 Si–Si between their own atoms. The film has just enough oxygen to close every shell. The learned potentials NEP89 and PET-MAD melted the film and cooled it over about 160 ps, with restraints that kept the faces' chosen bonds, the layers and a small dipole, and kept it from crystallising. It was chosen from several such quenches for a clean gap and a weak field in the channel, in r²SCAN. r²SCAN made and undid 24 defects in it, to let it settle, and relaxed its atoms and its period. A real interface has many local structures, and this is only one model.", "method": "Plane-wave PAW DFT in our DFT code, with waves that fade out about a cutoff of 510 eV and end at 561, the one k-point (¼, ¼, ¼) and 0.01 eV of Gaussian smearing. The meta-GGA r²SCAN and the screened hybrid HSE06 each relaxed all the atoms, at a fixed lattice. The learned potential PET-MAD, which knows no charge, relaxed 64 starts near this site and proposed 9 forms. Rough neutral single points, and then the relaxed states' orbitals, suggested which charges could be stable with the Fermi level between about -1.6 and 2.3 eV on HSE06's scale below. No charge past ±4 was tried, nor past ±2 in a cell that differs from the clean one only by an O atom or an added H. r²SCAN relaxed the likeliest forms, and some that were built by rule, with the charge +2, +1, 0 or −1. In each charge that it held, it also relaxed any new form among the lowest two that another learned potential found from those forms and 32 or more distortions. That search had two rounds, whose starts and forms are counted together, repeats included. The second had more and other distortions, and handed up to twice as many forms to r²SCAN. HSE06 relaxed the lowest of them and further starts, with the charge +2, +1, 0 or −1. Each charge's lowest state was then solved again, in every functional, with a free spin and a search for lower electronic states. A charge counts only if it stays at the defect. Its periodic images are removed by this study's own solution of Komsa and Pasquarello's model, with a Gaussian charge and a fitted dipole between layers of calculated permittivity, lined up at the far atoms. As a check, HSE06 relaxed each state again in a cell of twice the area, without that search. A layer's band edges are calculated apart, in the same functional on a k-mesh, and lined up by the potential at its inner atoms. They are the bulk material's, and lack a thin layer's confinement, though a monolayer's are those of the lone sheet. A crystal's have r²SCAN's shift from spin–orbit coupling, which nothing else has, and a glass's lie in the tails of its bands. No energy has vibrations or temperature.", "known_errors": "Against 10 measured levels of dangling bonds at Si and SiC under SiO₂, HSE06 was 0.58 eV off on average (28% of the gap). That failed our check, as it did no better between like cases than predicting no change. On Si its +1/0 levels were on average 0.31 eV too low (28%), and its 0/−1 levels 0.13 eV too high (12%). On SiC those of a C adatom over a second-layer C, which may not be the measured centre, were 2.01 eV too high (62%). Against 46 measured levels of main-group defects in bulk crystals, placed in the middle of such stacks' channels, HSE06 gave a value for 43, and was 0.13 eV off on average (7% of the gap). That missed our marks, but beat predicting no change between like cases. Against 24 measured levels of transition metals placed likewise, HSE06 was 0.18 eV off on average (13% of the gap). That passed our check. Against 9 measured levels in insulators, which are less surely assigned, HSE06 gave a value for 7, and was 0.54 eV off on average (8% of the insulator's calculated gap), mostly too low. That missed our marks, but beat predicting no change between like cases. Against 36 measured valence offsets at insulators, HSE06 was 0.73 eV off on average (36% of their size), mostly too low. That missed our marks, but beat predicting no change between like cases. HSE06's isotropic hyperfine couplings were a median of 22% from 9 measured ones. That missed our marks, but beat predicting no change between like cases. This stack's HSE06 barrier for holes from Si into amorphous SiO₂, as a mean over its interfaces, is 0.61 eV (14%) under the median of 4 laboratories' measurements. This stack's HSE06 barrier for holes from amorphous HfO₂ into amorphous SiO₂, as a mean over its interfaces, is 0.54 eV (53%) under the median of 2 laboratories' measurements. This stack's HSE06 barrier for electrons from the valence edge of Si into amorphous SiO₂, as a mean over its interfaces, is 0.63 eV (15%) under the median of 2 laboratories' measurements. A 4×4 k-mesh moved r²SCAN's formation energies of seven defects by up to 0.03 eV (about 1%) in a stack on Si that is 12 Å wide, and a Si vacancy's by 0.18 eV (about 5%) in one of 11 Å. The search for forms had one round unless the method says two, and it can miss a lower one, above all in a glass. After one round, a harder search put some charge over 0.1 eV lower in r²SCAN in 18 of 70 random defects, by 0.55 eV on average (19% of those formation energies) and up to 1.3. After two, a third round did so in 8 of 50 others, by 0.47 eV on average (23% of those formation energies) and up to 1.0. A state with fewer than two unpaired electrons had our DFT code's light search for lower electronic states, and its standard one lowered none of 180 such states. In 139 defects, VASP's r²SCAN levels on the same structures differed by 0.02 eV on average (0.8% of the first layer's HSE06 gap).", "notes": ["In HSE06's charge +2 every held start rebonded, so that the defect left the site at which it was made, or spread into the glass. A level to a charge that stayed includes that rearrangement, which needn't be undone when the carrier returns.", "In r²SCAN charge +1 lies 0.26 eV lower, by its relaxation alone, once the defect has moved to a site nearby, which isn't counted here.", "No vacancy was annealed. An ionic glass can close up around an ionised one, so charge +2 may reach lower forms, which would raise its levels. In two bulk cells of amorphous IGZO, anneals gained 0.5 to 0.9 eV, though much of that may have been the glass's own ageing.", "The defect may have further levels in its own layer's wider gap, since a charge whose orbital lies in the bands of Si can't be kept on it here.", "At a level outside the gap of Si, one of the two charges would in time give its carrier to those bands. It stays at the defect here, since this thin cell's gap is wider or its own atoms hold it."], "conventions": "Edges, levels and orbitals count from each functional's own valence edge of Si, where that layer comes nearest to the defect. A formation energy has the Fermi level there, and exchanges atoms with O₂ molecules. Atoms keep their numbers in the clean stack. The near atoms' places count from the defect's centre, with z across the layers. Each is at its periodic image nearest that, so a bond may cross the cell's edge. An IAO charge is an atom's charge in our DFT code's intrinsic atomic orbitals. A distortion includes any shift of whole layers against each other, which so small a cell can exaggerate.", "the_site_in_the_clean_stack_in_HSE06": {"atoms": [{"atom": "O146", "bonds_angstrom": ["Hf 2.100", "Hf 2.115", "Hf 2.242", "Hf 2.336"], "bond_angles_degrees": [97.1, 100.8, 100.9, 103.3, 103.3, 144.7], "iao_charge": -0.78}], "distances_between_its_neighbours_angstrom": [3.25, 3.42, 3.43, 3.44, 3.48, 4.14]}, "band_edges_eV": {"HSE06": {"Si": {"valence": 0.0, "conduction": 1.13}, "amorphous HfO₂": {"valence": -3.22, "conduction": 2.33}, "amorphous SiO₂": {"valence": -3.86, "conduction": 3.62}}, "HISS": {"Si": {"valence": 0.0, "conduction": 1.41}, "amorphous HfO₂": {"valence": -3.64, "conduction": 2.72}, "amorphous SiO₂": {"valence": -4.38, "conduction": 4.17}}, "TASK": {"Si": {"valence": 0.0, "conduction": 1.0}, "amorphous HfO₂": {"valence": -2.97, "conduction": 2.35}, "amorphous SiO₂": {"valence": -3.63, "conduction": 4.87}}, "r²SCAN": {"Si": {"valence": 0.0, "conduction": 0.76}, "amorphous HfO₂": {"valence": -2.71, "conduction": 1.73}, "amorphous SiO₂": {"valence": -3.27, "conduction": 3.09}}, "G₀W₀ from HSE06, in the bulk crystal, on HSE06's scale, with no like correction to the defect's levels": {"known_error": "G₀W₀'s edges aren't shown to be better than the hybrids'. It has no vertex terms or vibrations, its gap of Si is 1.41 eV, or 26% over the 1.12 measured at room temperature, and a start from r²SCAN made seven crystals' gaps 6 to 15% narrower.", "Si": {"valence": -0.55, "conduction": 0.86}}}, "lowest held charges as the Fermi level rises through the gap of Si": {"HSE06": ["+2", "0"], "HISS": ["+2", "0"], "TASK": ["+2", "0"], "r²SCAN": ["+2", "0"]}, "charge_transition_levels": [{"charges": "+2/+1", "eV": {"HSE06": 1.15, "HISS": 1.33, "TASK": 0.89, "r²SCAN": 0.82}, "against Si": {"over the conduction edge": ["HSE06", "r²SCAN"], "in the gap": ["HISS", "TASK"]}, "in_HSE06": {"both_charges_can_be_the_lowest": false, "mass_weighted_distortion_angstrom_root_u": 16.4, "note": "The two charges differ in their bonds, so the distortion and any relaxation energy include that rebonding, which may have a barrier.", "from the edges of Si, eV": {"over_valence": 1.15, "under_conduction": -0.02}, "from the edges of amorphous HfO₂, eV": {"over_valence": 4.37, "under_conduction": 1.18}, "from the edges of amorphous SiO₂, eV": {"over_valence": 5.01, "under_conduction": 2.47}, "eV in a cell of twice the area": 1.08}}, {"charges": "+2/0", "eV": {"HSE06": 0.74, "HISS": 0.92, "TASK": 0.56, "r²SCAN": 0.47}, "against Si": {"in the gap": ["HSE06", "HISS", "TASK", "r²SCAN"]}, "in_HSE06": {"both_charges_can_be_the_lowest": true, "mass_weighted_distortion_angstrom_root_u": 15.9, "note": "The two charges differ in their bonds, so the distortion and any relaxation energy include that rebonding, which may have a barrier.", "from the edges of Si, eV": {"over_valence": 0.74, "under_conduction": 0.38}, "from the edges of amorphous HfO₂, eV": {"over_valence": 3.96, "under_conduction": 1.59}, "from the edges of amorphous SiO₂, eV": {"over_valence": 4.6, "under_conduction": 2.87}, "eV in a cell of twice the area": 0.69}}, {"charges": "+1/0", "eV": {"HSE06": 0.33, "HISS": 0.51, "TASK": 0.23, "r²SCAN": 0.13}, "against Si": {"in the gap": ["HSE06", "HISS", "TASK", "r²SCAN"]}, "in_HSE06": {"both_charges_can_be_the_lowest": false, "mass_weighted_distortion_angstrom_root_u": 4.4, "from the edges of Si, eV": {"over_valence": 0.33, "under_conduction": 0.79}, "from the edges of amorphous HfO₂, eV": {"over_valence": 3.56, "under_conduction": 2.0}, "from the edges of amorphous SiO₂, eV": {"over_valence": 4.19, "under_conduction": 3.28}, "at the fixed atoms of charge +1": {"vertical_level_eV": 1.33, "relaxation_energy_eV": 1.0}, "eV in a cell of twice the area": 0.31}}], "charge_states": [{"charge": "+2", "formation_energy_eV": {"HSE06": 4.75, "HISS": 4.83, "r²SCAN": 5.55}, "in_HSE06": {"net_spin_moment_mu_B": 0, "atoms": [{"atom": "Hf250", "bonds_angstrom": {"O280": 1.924, "O210": 1.951, "O153": 2.027, "O178": 2.096, "O159": 2.173, "O258": 2.652}, "iao_charge": 1.62, "iao_charge_in_the_clean_stack": 1.63}, {"atom": "Hf122", "bonds_angstrom": {"O229": 1.938, "O244": 1.965, "O246": 2.039, "O153": 2.086, "O172": 2.11}, "iao_charge": 1.54, "iao_charge_in_the_clean_stack": 1.52}, {"atom": "Hf168", "bonds_angstrom": {"O142": 2.026, "O247": 2.071, "O165": 2.1, "O288": 2.132, "O229": 2.193, "O196": 2.325, "O153": 2.413}, "iao_charge": 1.56, "iao_charge_in_the_clean_stack": 1.56}, {"atom": "Hf148", "bonds_angstrom": {"O188": 2.032, "O165": 2.075, "O172": 2.13, "O159": 2.18, "O279": 2.247, "O137": 2.275, "O153": 2.427}, "iao_charge": 1.61, "iao_charge_in_the_clean_stack": 1.58}, {"atom": "O153", "bonds_angstrom": {"Hf250": 2.027, "Hf122": 2.086, "Hf168": 2.413, "Hf148": 2.427}, "bond_angles_degrees": [94.2, 95.7, 102.3, 104.1, 121.1, 133.0], "iao_charge": -0.79, "iao_charge_in_the_clean_stack": -0.81}, {"atom": "Hf206", "bonds_angstrom": {"O147": 1.929, "O233": 1.994, "O281": 2.017, "O207": 2.055, "O133": 2.106}, "iao_charge": 1.56, "iao_charge_in_the_clean_stack": 1.63}], "distances_across_the_defect_angstrom": {"Hf122–Hf168": 3.34, "Hf122–Hf148": 3.52, "Hf250–Hf148": 3.52, "Hf168–Hf148": 3.55, "Hf250–Hf122": 3.58, "Hf250–Hf168": 4.07}, "new_bonds_angstrom": {"Hf148–O153": 2.43, "O153–Hf168": 2.41}, "broken_bonds_angstrom": {"O153–Hf206": 5.11}, "largest_move_of_a_host_atom_angstrom": {"within 5 Å": 2.57, "beyond": 0.4}, "localised_orbitals": [{"eV": 1.97, "spin": "both", "filling": 0.0, "share_on_the_near_atoms": 0.51, "largest_shares": {"Hf122": 0.21, "Hf206": 0.07, "O233": 0.06, "O153": 0.05}}, {"eV": 2.39, "spin": "both", "filling": 0.0, "share_on_the_near_atoms": 0.57, "largest_shares": {"Hf168": 0.17, "Hf148": 0.08, "Hf136": 0.08, "Hf150": 0.06}}], "included_correction_for_periodic_images_eV": -0.53, "near_atoms_angstrom": {"O153": [0.12, -0.04, 0.05], "Hf250": [0.46, 0.08, 2.04], "Hf122": [1.55, -0.84, -1.24], "Hf168": [-0.81, 1.51, -1.55], "Hf148": [-1.7, -1.63, -0.15], "O165": [-2.33, 0.19, -0.93], "O159": [-1.51, -0.82, 1.86], "O172": [0.04, -2.31, -1.16], "O229": [0.71, 0.3, -2.57], "O178": [2.26, 0.94, 1.41], "O247": [0.77, 2.67, -0.89], "O280": [-0.28, 1.73, 2.68], "O210": [0.73, -1.74, 2.71], "O246": [3.13, 0.46, -1.26], "O288": [-2.1, 2.88, -0.55], "Hf150": [2.72, 2.44, -0.79], "O196": [-1.69, 0.54, -3.47], "O244": [2.68, -2.05, -2.3], "O188": [-3.6, -1.97, 0.49], "O279": [-2.52, -2.6, -2.01], "O142": [-0.62, 2.83, -3.07], "O137": [-1.83, -3.84, 0.33], "O233": [4.17, -1.55, 0.33], "O258": [2.42, 0.16, 3.83], "O147": [2.61, -3.41, 2.76], "Hf206": [3.88, -3.26, 1.32], "O281": [3.45, -4.1, -0.47], "O133": [-5.22, -2.68, 2.26], "O207": [4.71, -5.13, 1.53]}}, "change of HSE06's formation energy in a cell of twice the area, eV": 0.09}, {"charge": "+1", "formation_energy_eV": {"HSE06": 5.9, "HISS": 6.15, "r²SCAN": 6.37}, "in_HSE06": {"net_spin_moment_mu_B": 1, "atoms": [{"atom": "Hf250", "bonds_angstrom": {"O210": 1.94, "O280": 2.015, "O153": 2.151, "O159": 2.2, "O178": 2.268, "O258": 2.376}, "iao_charge": 1.49, "iao_charge_in_the_clean_stack": 1.63}, {"atom": "Hf122", "bonds_angstrom": {"O244": 1.954, "O153": 2.021, "O246": 2.082, "O229": 2.097, "O172": 2.111}, "iao_charge": 1.41, "iao_charge_in_the_clean_stack": 1.52}, {"atom": "Hf168", "bonds_angstrom": {"O142": 2.028, "O247": 2.047, "O165": 2.061, "O229": 2.102, "O288": 2.163, "O196": 2.297}, "iao_charge": 1.46, "iao_charge_in_the_clean_stack": 1.56}, {"atom": "Hf148", "bonds_angstrom": {"O188": 2.012, "O165": 2.027, "O172": 2.075, "O159": 2.142, "O137": 2.219, "O279": 2.242}, "iao_charge": 1.5, "iao_charge_in_the_clean_stack": 1.58}], "distances_across_the_defect_angstrom": {"Hf250–Hf122": 3.34, "Hf122–Hf148": 3.55, "Hf122–Hf168": 3.57, "Hf250–Hf148": 3.64, "Hf168–Hf148": 3.66, "Hf250–Hf168": 4.41}, "largest_move_of_a_host_atom_angstrom": {"within 5 Å": 0.26, "beyond": 0.11}, "hirshfeld_spins": {"Hf250": 0.27, "Hf122": 0.22, "Hf168": 0.12, "Hf148": 0.11}, "hyperfine_couplings_MHz": [{"atom": "Hf250", "isotope": "Hf-177", "isotropic": 123.9, "principal_values": [113.5, 116.1, 142.1]}, {"atom": "Hf122", "isotope": "Hf-177", "isotropic": 66.5, "principal_values": [51.0, 52.5, 96.0]}, {"atom": "O153", "isotope": "O-17", "isotropic": -12.2, "principal_values": [-20.3, -8.3, -7.9]}, {"atom": "O165", "isotope": "O-17", "isotropic": -8.8, "principal_values": [-18.1, -4.2, -4.1]}], "localised_orbitals": [{"eV": -0.81, "spin": "up", "filling": 1.0, "share_on_the_near_atoms": 0.73, "largest_shares": {"Hf250": 0.18, "Hf122": 0.15, "Hf168": 0.06, "Hf148": 0.05}}, {"eV": 1.18, "spin": "down", "filling": 0.0, "share_on_the_near_atoms": 0.86, "largest_shares": {"Hf250": 0.18, "Hf122": 0.16, "Hf168": 0.1, "Hf148": 0.09}}, {"eV": 2.52, "spin": "down", "filling": 0.0, "share_on_the_near_atoms": 0.49, "largest_shares": {"Hf122": 0.12, "Hf148": 0.07, "Hf150": 0.06, "Hf168": 0.04}}], "included_correction_for_periodic_images_eV": -0.14, "near_atoms_angstrom": {"Hf122": [1.63, -0.96, -1.0], "Hf250": [0.7, -0.3, 2.14], "O165": [-2.17, 0.16, -0.8], "Hf168": [-0.84, 1.55, -1.56], "Hf148": [-1.73, -1.71, -0.17], "O229": [0.63, 0.29, -2.36], "O159": [-1.36, -1.0, 1.82], "O172": [-0.01, -2.27, -1.18], "O153": [1.91, -1.58, 0.91], "O178": [2.26, 1.15, 1.35], "O247": [0.69, 2.7, -0.84], "O280": [-0.23, 1.42, 2.65], "O246": [3.12, 0.48, -1.21], "Hf150": [2.63, 2.41, -0.66], "O288": [-2.14, 2.97, -0.56], "O210": [0.52, -1.82, 3.33], "O196": [-1.73, 0.57, -3.44], "O244": [2.64, -1.98, -2.32], "O188": [-3.62, -2.0, 0.49], "O279": [-2.58, -2.59, -2.05], "O142": [-0.62, 2.85, -3.1], "O137": [-1.92, -3.88, 0.28], "O258": [2.47, 0.1, 3.67]}}, "change of HSE06's formation energy in a cell of twice the area, eV": 0.02}, {"charge": "0", "formation_energy_eV": {"HSE06": 6.23, "HISS": 6.66, "r²SCAN": 6.5}, "in_HSE06": {"net_spin_moment_mu_B": 0, "atoms": [{"atom": "Hf250", "bonds_angstrom": {"O210": 1.967, "O280": 2.016, "O159": 2.164, "O153": 2.199, "O178": 2.246, "O258": 2.571}, "iao_charge": 1.38, "iao_charge_in_the_clean_stack": 1.63}, {"atom": "Hf122", "bonds_angstrom": {"O244": 2.006, "O153": 2.015, "O246": 2.093, "O172": 2.097, "O229": 2.112}, "iao_charge": 1.33, "iao_charge_in_the_clean_stack": 1.52}, {"atom": "Hf168", "bonds_angstrom": {"O165": 2.063, "O247": 2.067, "O142": 2.079, "O229": 2.099, "O288": 2.185, "O196": 2.353}, "iao_charge": 1.39, "iao_charge_in_the_clean_stack": 1.56}, {"atom": "Hf148", "bonds_angstrom": {"O188": 2.04, "O165": 2.045, "O172": 2.082, "O159": 2.14, "O279": 2.298, "O137": 2.303}, "iao_charge": 1.4, "iao_charge_in_the_clean_stack": 1.58}], "distances_across_the_defect_angstrom": {"Hf250–Hf122": 3.21, "Hf122–Hf148": 3.41, "Hf122–Hf168": 3.43, "Hf250–Hf148": 3.44, "Hf168–Hf148": 3.48, "Hf250–Hf168": 4.14}, "largest_move_of_a_host_atom_angstrom": {"within 5 Å": 0.12, "beyond": 0.05}, "localised_orbitals": [{"eV": -0.46, "spin": "both", "filling": 1.0, "share_on_the_near_atoms": 0.9, "largest_shares": {"Hf250": 0.22, "Hf122": 0.17, "Hf168": 0.12, "Hf148": 0.12}}, {"eV": 2.18, "spin": "both", "filling": 0.0, "share_on_the_near_atoms": 0.63, "largest_shares": {"Hf122": 0.11, "Hf148": 0.1, "Hf168": 0.09, "Hf250": 0.09}}], "included_correction_for_periodic_images_eV": 0.0, "near_atoms_angstrom": {"Hf122": [1.57, -0.95, -0.99], "Hf250": [0.62, -0.25, 1.99], "Hf168": [-0.79, 1.48, -1.5], "Hf148": [-1.67, -1.62, -0.18], "O165": [-2.29, 0.21, -0.86], "O159": [-1.43, -0.93, 1.83], "O229": [0.67, 0.3, -2.44], "O172": [-0.01, -2.31, -1.22], "O153": [1.98, -1.57, 0.88], "O178": [2.23, 1.18, 1.36], "O247": [0.7, 2.74, -0.85], "O280": [-0.23, 1.46, 2.64], "O246": [3.1, 0.46, -1.19], "Hf150": [2.63, 2.39, -0.64], "O288": [-2.09, 2.95, -0.55], "O210": [0.51, -1.77, 3.23], "O196": [-1.72, 0.55, -3.45], "O244": [2.63, -1.99, -2.34], "O188": [-3.56, -1.96, 0.52], "O279": [-2.59, -2.57, -2.06], "O142": [-0.59, 2.81, -3.09], "O137": [-1.88, -3.87, 0.25], "O258": [2.51, 0.11, 3.69]}}, "change of HSE06's formation energy in a cell of twice the area, eV": 0.0}], "to_add_to_HSE06's_formation_energies_eV": {"with O from amorphous HfO₂ that is in equilibrium with the element Hf": -5.2, "with O from amorphous SiO₂ that is in equilibrium with the element Si": -4.29}, "charges_tried_and_not_held": {"HSE06": {"−1": "an electron lay in the stack's own empty states, wholly or in part"}, "r²SCAN": {"−1": "an electron lay in the stack's own empty states, wholly or in part"}}, "agreement_of_the_functionals": {"formation_energies_of_one_sign": "3 of 3"}, "run_times": ["r²SCAN relaxation in our DFT code, 9 runs (288 to 289 atoms): 156 to 932 s each on 16 vCPUs (AMD EPYC).", "search of the defect's forms with the learned potential PET-MAD, 2 runs (288 atoms): 397 to 802 s each on 16 vCPUs (Intel Xeon).", "r²SCAN single point with a search for lower states in our DFT code, 2 runs (288 to 289 atoms): 184 to 262 s each on 32 vCPUs (AMD EPYC).", "r²SCAN rough single points on the proposed forms in our DFT code, 3 runs (288 atoms): 80 to 308 s each on 16 vCPUs (AMD EPYC, AMD EPYC 9755).", "relaxations with a learned potential, and not DFT, 5 runs (288 atoms): 6 to 15 s each on one shared H100.", "r²SCAN single point with a search for lower states in our DFT code, 2 runs (288 atoms): 22 to 34 s each on one H100.", "r²SCAN relaxation in our DFT code, 4 runs (288 to 289 atoms): 15 to 31 s each on one H100.", "HSE06 relaxation in our DFT code, 4 runs (288 to 289 atoms): 481 to 984 s each on 32 vCPUs (AMD EPYC, Intel Xeon).", "HSE06 single point with a search for lower states in our DFT code, 6 runs (288 to 289 atoms): 71 to 310 s each on one H100.", "HSE06 relaxation in our DFT code, 4 runs (288 to 577 atoms): 67 to 166 s each on one H100.", "HISS single point with a search for lower states in our DFT code, 3 runs (288 atoms): 85 to 98 s each on one H100.", "HISS single point with a search for lower states in our DFT code (289 atoms): 100 s on one H200.", "TASK single point with a search for lower states in our DFT code, 3 runs (288 atoms): 20 to 34 s each on one H100.", "TASK single point with a search for lower states in our DFT code (289 atoms): 215 s on 32 vCPUs (AMD EPYC).", "HSE06 relaxation in our DFT code (578 atoms): 81 s on one H200."]}